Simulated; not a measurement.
{"property": "binding energies and charge levels of a defect pair", "host": "SiGe, ordered as zinc blende (the real alloy is random)", "formula": "SiGe", "space_group": "F-43m", "defect": "B on a site of Si next to P on a site of Ge", "symbol": "B_Si–P_Ge", "method": "The defects' values and the gaps are calculated by DFT, and not measured. The main ones are the hybrid HSE06's, with r²SCAN's beside them where those were obtained. The program is the DFT code, a plane-wave PAW code, at 420 eV, with one mean-value k-point in each supercell. In every functional the cell is held at r²SCAN's lattice, and the host's sites and the distances between them are r²SCAN's. At each charge r²SCAN relaxed many starts in the small cell (sites, bonds made or broken, spins and random moves), and the best of those in the main cell. HSE06 then relaxed the best few at the charges that might be stable, with further starts where a carrier might settle on one atom. In the main cell the lowest states' energies add r²SCAN's change from that k-point to a 2×2×2 mesh. Charged cells have Kumagai and Oba's correction (Phys. Rev. B 89, 195205), by our own code, with the static permittivity. Band edges are the perfect crystal's in the same functional, a hybrid's from a coarse mesh plus r²SCAN's change to a fine one, and they aren't shifted to the measured gap. As a check of the size, r²SCAN's lowest structures were relaxed again in the large cell. There is no spin–orbit coupling, dispersion term or vibrational energy. Each run's spin is collinear and fixed. Open shells with no net spin were tried only on dangling bonds in a covalent crystal, or where some moments had turned over by themselves. Holes on separate anions were mostly tried only with parallel spins, so their net spin is undecided.", "known_error": "Against 60 measured levels of pairs, most of them in Si and none a deep one in an oxide, this method's HSE06 missed by 0.09 eV on average and by at most 0.42, so close levels or spins may be in the wrong order, and 14 of the 60 came out metastable or at or beyond a band's edge. Against 18 measured binding energies HSE06 missed by 0.21 eV on average and by at most 0.74, nearly always binding too strongly. Other functionals' values weren't checked against measurements. Levels in wide-gap oxides and nitrides are probably less sure, since they move with the share of exact exchange. The large cell moved about 95% of r²SCAN's levels and bindings by 0.09 eV or less, though it tends to move a layered host's further. Searching 61 defects again, with three times the random moves, found a lower state in HSE06 for 5 of them, by 0.2 to 0.5 eV, and at 7 of 183 stable charges.", "definitions": "The two parts are nearest neighbours of their kinds of site, and an interstitial lies beside its partner or on an atom beside it. A binding energy is the separate parts' energy less the pair's, so it's positive where they attract. At a fixed charge the parts share it in the cheapest way that their counted states allow, which may leave a hole (h⁺) or an electron (e⁻) to the crystal. At a given Fermi level each has its own stable charge, and electrons come and go at that level. A neutral defect is the lowest of its neutral state and its charged ones with their carriers given to the crystal, at the band's edge or self-trapped. Each charge has the lowest sites, shape and spin that were found for it, so a level may join states on unlike sites. Levels are thermodynamic. Stable charges, structures and unlabelled values are HSE06's. A level at or just beyond an edge is of a localised state, and may lie inside the real gap, above all where HSE06's is too narrow. Another functional's values are for the same charges, from its own valence band, and may lie outside its own gap. They're left out where no such state was obtained in it, or its lowest isn't counted. A state isn't counted if a carrier has over 30% of its weight spread on the far half of the atoms, so shallow, hydrogen-like levels are missing, and such a donor or acceptor shows as charged across the gap. Nor is one in which the host breaks down at an extreme charge, by joining its anions with more holes than the parts bring or by further atoms leaving their sites, though most that have a milder charge's shape do count, as do most pairs with v_O at +2. Such states weren't searched in full. A state's energy is its cell's less the perfect cell's, with its electrons exchanged at the valence band's top and no reservoir for its atoms. Its nearest atoms are in Å from its middle. An atom's moment is the spin in its share of the cell, which can be a neighbour's dangling bond's. A small v is a vacancy.", "notes_with_values_in_HSE06_unless_they_name_another_method": ["Some of these results are doubtful; see the notes after them."], "band_gap_eV": {"HSE06": 1.1, "r2SCAN": 0.77}, "binding_energies": {"at_fixed_charge": [{"reaction": "B_Si(-1) + P_Ge(+1) → B_Si–P_Ge(0)", "binding_eV": {"HSE06": 0.32, "r2SCAN": 0.32, "r2SCAN_in_the_large_cell": 0.32}}], "by_fermi_level_in_HSE06": [{"fermi_level": "the valence band's top", "reaction": "B_Si(-1) + P_Ge(+1) → B_Si–P_Ge(0)", "binding_eV": {"HSE06": 0.32}}, {"fermi_level": "mid-gap", "reaction": "B_Si(-1) + P_Ge(+1) → B_Si–P_Ge(0)", "binding_eV": {"HSE06": 0.32}}, {"fermi_level": "the conduction band's bottom", "reaction": "B_Si(-1) + P_Ge(+1) → B_Si–P_Ge(0)", "binding_eV": {"HSE06": 0.32}}], "between_neutral_defects_in_HSE06": {"binding_eV": {"HSE06": 1.41}, "with_their_carriers_in_the_crystal": ["B_Si(-1)", "P_Ge(+1)"]}, "further_apart_in_r2SCAN": {"charge": 0, "about": "Some pairings beyond nearest neighbours, on the nearest pair's kinds of site, each relaxed once at its spin, with no search. A negative energy means that it's bound more strongly.", "pairings": [{"sites_apart_Å": 4.6, "energy_above_the_nearest_pair_eV": {"r2SCAN": 0.05}}]}}, "stable_charges_in_HSE06": [0], "charge_transition_levels": [], "parts_alone": {"B_Si": {"stable_charges_in_HSE06": [-1], "charge_transition_levels": []}, "P_Ge": {"stable_charges_in_HSE06": [1], "charge_transition_levels": []}}, "states": [{"method": "HSE06, with r²SCAN's change to the finer mesh in its energy", "charge": 0, "stable_for_fermi_levels_eV": [0.0, 1.1], "net_spin_μB": 0, "structure": "One B lies on a 4-fold site of Si, with 1 P at 2.07 Å and 3 Ge at 2.17 Å. One P lies on a 4-fold site of Ge, with 1 B at 2.07 Å and 3 Si at 2.37 Å. Those two atoms are 2.07 Å apart.", "energy_eV": {"HSE06": 4020.575}, "of_which_Kumagai_Oba_correction_eV": 0, "nearest_atoms": ["B -0.60 0.60 -0.60", "P 0.60 -0.60 0.60", "Ge -1.87 -0.60 -1.87", "Ge 0.60 1.87 -1.87", "Ge -1.87 1.87 0.60", "Si -0.62 -2.03 2.03", "Si 2.03 0.62 2.03", "Si 2.03 -2.03 -0.62"]}], "search": {"charges_tried": [-2, -1, 0, 1, 2], "r2SCAN_relaxations_in_the_small_cell": 260, "r2SCAN_relaxations_in_the_main_cell": 13, "HSE06_relaxations": 1}, "host_crystal": {"lattice": "relaxed in r²SCAN", "primitive_cell_Å": ["2.7725 -2.7725 0.0000", "-2.7725 0.0000 -2.7724", "2.7725 2.7725 0.0000"], "atoms_Å": ["Ge 2.7725 2.7725 0.0000", "Si 1.3863 -1.3863 -1.3862"], "static_permittivity_in_r2SCAN_xx_yy_zz": [13.0, 13.0, 13.0], "supercells": {"small": {"atoms": 64, "nearest_image_Å": 11.1}, "main": {"atoms": 216, "nearest_image_Å": 16.6, "matrix": [[3, 6, 3], [3, 0, 3], [3, 0, -3]], "k_point": [0.23, -0.23, -0.25]}, "large": {"atoms": 512, "nearest_image_Å": 22.2}}}, "notes_on_the_results": {"notes_with_values_in_HSE06_unless_they_name_another_method": ["B_Si–P_Ge(0) is metastable: in r²SCAN the same atoms are 0.26 eV lower as another defect, which isn't counted and wasn't itself searched. There: One Ge lies 0.30 Å from a 4-fold site of Si, with 1 B at 2.16 Å, 2 Ge at 2.48 Å and 1 P at 2.50 Å. One P lies on a 4-fold site of Ge, with 3 Si at 2.34 to 2.36 Å and 1 Ge at 2.50 Å. One B lies on a 4-fold site of Ge, with 3 Si at 2.08 to 2.10 Å and 1 Ge at 2.16 Å.", "B_Si(-1) is metastable: in r²SCAN the same atoms are 0.30 eV lower as another defect, which isn't counted and wasn't itself searched. There: One Ge lies 0.31 Å from a 4-fold site of Si, with 1 B at 2.16 Å and 3 Ge at 2.48 Å. One B lies on a 4-fold site of Ge, with 3 Si at 2.08 Å and 1 Ge at 2.16 Å. Those two atoms are 2.16 Å apart."]}, "run_times": ["search of many r²SCAN relaxations, four at a time, in the small cell, 9 runs (64 atoms): 302 to 1,893 s each on 16 vCPUs (AMD EPYC).", "r²SCAN relaxation, in the main cell, 15 runs: 5 to 12 s each on one H100.", "HSE06 band edges, in the primitive cell (2 atoms): 12 s on 32 vCPUs (AMD EPYC).", "r²SCAN band edges, in the primitive cell, 2 runs (2 atoms): 7 to 19 s each on 32 vCPUs (AMD EPYC).", "HSE06 relaxation, in the main cell, 2 runs: 10 to 12 s each on one H100.", "r²SCAN single point, in the main cell on 2×2×2 k-points, 6 runs: 7 to 8 s each on one H100.", "r²SCAN single point, in the main cell: 4 s on one H100.", "r²SCAN relaxation, in the large cell, 2 runs: 13 to 16 s each on one H100."]}